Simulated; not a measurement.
{"formula": "Pd6Cu2Zn", "space_group": "Fmmm", "property": "electric field gradients and quadrupole couplings", "method": {"name": "r²SCAN", "program": "our DFT code", "known_error": "In our tests on 74 crystals, 83 quadrupole couplings of various elements lay typically 10% from the measured ones, and within 25% four times in five, though small ones can be far off."}, "notes": ["The gradients are for atoms at rest. Vzz is the tensor's principal value of largest size. A coupling is the size of eQVzz/h, for the isotope's tabulated quadrupole moment Q (Stone, IAEA, INDC(NDS)-0833, 2021). A site's number counts its element's sites in the structure's order."], "caution": "Some of these results are doubtful; see the notes after them.", "values": {"sites": {"Pd1": {"Vzz_1e21_V_per_m2": -0.97, "asymmetry": 0.55, "isotope": "105Pd", "quadrupole_coupling_size_MHz": 15.4, "highest_NQR_line_MHz": 4.39}, "Pd2": {"Vzz_1e21_V_per_m2": 0.84, "asymmetry": 0.48, "isotope": "105Pd", "quadrupole_coupling_size_MHz": 13.3, "highest_NQR_line_MHz": 3.84}, "Cu": {"Vzz_1e21_V_per_m2": -1.1, "asymmetry": 0.09, "Vzz_axis": "along b", "isotope": "63Cu", "quadrupole_coupling_size_MHz": 5.85, "highest_NQR_line_MHz": 2.93}, "Zn": {"Vzz_1e21_V_per_m2": -1.12, "asymmetry": 0.08, "isotope": "67Zn", "quadrupole_coupling_size_MHz": 3.3, "highest_NQR_line_MHz": 0.988}}}, "structure": {"cell": {"a": 3.936, "b": 10.8, "c": 11.817}, "sites": [["Pd", "8h", 0, 0.343, 0], ["Pd", "16m", 0, 0.1585, 0.1663], ["Cu", "8i", 0, 0, 0.3302], ["Zn", "4a", 0, 0, 0]], "relaxed_in": "r²SCAN", "starting_structure": "a calculated one from the Alexandria database"}, "ground_state": {"method": "r²SCAN", "program": "our DFT code", "energy_above_hull_meV_per_atom": 6, "magnetic_order": "none"}, "notes_on_the_results": {"notes": ["By Löwdin's projections, Cu's d orbitals hold 9.78 electrons, and dxy + dx²−y² − (dxz + dyz)/2 − dz² is 0.00, with z along the axis of Vzz. These counts move charge from anions to cations, so they compare only between sites with like neighbours, and to about 0.03 electron. A positive imbalance makes Vzz more positive, but uneven p orbitals, which aren't counted, often outweigh it.", "The gradient at Pd1 and Pd2 is what is left of large parts that cancel. In our repeats of gradients over 0.3 × 10²¹ V/m² that passed our other checks, our DFT code's and VASP's sizes differed by over a quarter at 3 of 36 sites of Pd and 12 of 55 of Pt.", "At Pd1, Pd2 and Zn, a coarser mesh of k-points may change the gradient by up to a quarter, or by 0.04 × 10²¹ V/m² where it is small."]}, "run_times": {"this_property": ["Our DFT code, r²SCAN single point with electric field gradients, 2 runs (9 atoms): 19 s (1,536 k-points) and 35 s (3,000 k-points) on 16 vCPUs (AMD EPYC).", "Our DFT code, r²SCAN single point (9 atoms, 900 k-points): 66 s on 4 vCPUs (AMD EPYC).", "Together these used 19 vCPU-minutes."]}}